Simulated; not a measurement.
{"material": "amorphous Ge₂₃In₁₇Se₆₀", "nominal_atomic_percent": {"Ge": 23.0, "In": 17.0, "Se": 60.0}, "how_its_cells_were_made": "A learned potential (a NEP) cooled 6 melts of about 100 atoms (starting temperature 1200 K) at 0.7 to 6.3 K/ps, under 0.3 GPa, and another, PET-MAD, annealed them. VASP, in r²SCAN+rVV10 without spin, then relaxed each glass's atoms and volume at 0 K. The melts were cooled under a load, which was chosen to bring six trial glasses near their measured densities. So fast a quench leaves more disorder than a real glass has, and the composition may really crystallise or unmix.", "cell": "Number 6 of 6. One cell's values scatter about the glass's.", "atoms_in_the_cell": {"Ge": 24, "In": 18, "Se": 62}, "structure": {"method": "A learned potential's quench, last relaxed in r²SCAN+rVV10 by our DFT code.", "cubic_cell_side_angstrom": 14.335, "positions_angstrom": {"Ge": [[7.34, 6.69, 11.17], [9.08, 5.48, 6.16], [9.64, 7.35, 2.73], [10.62, 13.57, 0.04], [13.27, 6.77, 2.51], [2.48, 2.26, 11.64], [4.92, 1.3, 3.34], [6.4, 7.59, 7.51], [9.41, 13.32, 9.3], [0.23, 10.84, 7.42], [10.64, 4.15, 12.16], [7.24, 3.24, 11.95], [1.38, 2.1, 4.01], [8.38, 1.06, 2.3], [12.79, 4.61, 3.65], [13.86, 13.6, 5.69], [0.19, 7.98, 8.82], [11.43, 10.13, 9.09], [5.45, 2.16, 9.34], [0.22, 7.21, 6.17], [4.83, 9.5, 0.94], [10.81, 3.16, 4.15], [3.41, 1.62, 6.92], [12.02, 10.7, 1.76]], "In": [[1.04, 8.65, 13.8], [2.92, 13.99, 12.54], [2.0, 8.74, 2.91], [7.97, 12.06, 1.79], [3.23, 12.85, 3.93], [3.96, 5.48, 12.42], [13.49, 1.4, 12.86], [6.34, 13.27, 10.85], [4.78, 10.04, 11.93], [6.84, 8.45, 3.88], [11.36, 7.13, 10.61], [14.29, 12.36, 12.99], [11.27, 13.73, 3.91], [14.21, 4.7, 11.41], [9.07, 2.19, 8.52], [8.05, 10.1, 10.28], [3.42, 9.11, 6.52], [3.2, 5.32, 7.69]], "Se": [[2.19, 10.68, 4.78], [5.96, 9.63, 6.31], [7.66, 7.44, 1.52], [9.49, 8.92, 4.44], [8.52, 3.04, 6.2], [2.24, 9.82, 8.66], [4.86, 3.49, 6.81], [0.28, 2.16, 10.57], [5.59, 11.04, 9.58], [8.64, 13.6, 3.95], [5.96, 10.83, 2.83], [10.58, 9.64, 11.25], [12.38, 1.14, 5.5], [7.68, 4.09, 9.79], [1.07, 13.18, 7.37], [3.75, 3.85, 10.28], [5.04, 12.43, 13.14], [0.9, 5.53, 8.9], [10.47, 2.06, 1.91], [11.44, 7.49, 1.16], [0.9, 14.1, 3.61], [13.21, 10.16, 13.8], [9.63, 6.3, 12.53], [12.52, 13.22, 1.66], [0.96, 6.66, 1.19], [12.1, 13.63, 12.25], [9.57, 11.3, 8.0], [7.48, 14.29, 0.45], [3.36, 3.02, 3.14], [1.92, 4.05, 13.3], [0.12, 3.32, 2.48], [11.67, 7.99, 8.07], [11.6, 4.42, 10.0], [1.78, 12.1, 11.21], [4.67, 7.09, 9.01], [13.32, 11.36, 9.54], [13.75, 7.24, 11.75], [5.75, 1.36, 11.89], [11.04, 0.64, 9.17], [12.47, 11.76, 5.18], [1.24, 2.42, 6.37], [2.63, 6.76, 5.5], [12.56, 3.8, 13.6], [3.5, 0.52, 9.0], [8.34, 7.79, 8.83], [6.64, 6.16, 5.64], [9.25, 2.35, 12.8], [4.35, 7.67, 2.6], [13.84, 8.5, 4.11], [7.12, 8.91, 12.5], [1.0, 0.16, 14.33], [7.42, 14.3, 8.42], [6.82, 2.66, 3.07], [4.47, 13.85, 1.91], [6.31, 4.91, 13.43], [9.26, 5.11, 3.65], [9.88, 11.05, 0.33], [4.74, 0.12, 5.51], [8.8, 12.6, 11.5], [13.37, 5.12, 5.9], [3.02, 8.0, 12.05], [2.41, 10.48, 0.94]]}}, "density": {"method": "The volume that VASP's r²SCAN+rVV10 gave after the learned potential's quench.", "known_error": "It was about 4% under the measured density in 32 chalcogenide glasses and films.", "g_per_cm3": 4.91}, "thermal_conductivity": {"method": "Calculated by the harmonic theory of Allen and Feldman, in r²SCAN+rVV10 without spin, by our plane-wave PAW DFT code. That relaxed the cell's atoms again at its volume, to 0.003 eV/Å, and found its force constants by perturbation theory, at 300 eV and Γ. They were interpolated to 4×4×4 wavevectors, with the long-ranged forces of the Born charges. A mode's diffusivity sums its couplings to the others by the heat flux, and we gave that sum's delta function a Gaussian's standard deviation of 0.4 meV, which is four spacings of the lower half of the modes. The modes have Bose–Einstein statistics, and the structure is frozen at every temperature. Anharmonicity, the long free paths of sound waves, any electrons' heat and a film's interfaces are left out.", "known_error": "It usually reads low, and it failed its check on changes. For about 35 chalcogenide glasses and films at room temperature, it gave a median of about 0.75 of the measured value, and 0.6 to 1.15 for eight in ten. Most bulk selenides read about 0.7, as did Ge₂Sb₂Te₅, the best-measured film, while one laboratory's films and two Te-rich glasses mostly read high. It followed the changes among bulk Ge–Ga–Se glasses, but among like tellurides it did worse than assuming none. Other temperatures are unchecked, and many such glasses soften or crystallise below 600 K.", "at_300_k_w_per_m_k": 0.185, "along_x_y_and_z_at_300_k_w_per_m_k": [0.229, 0.207, 0.117], "by_temperature_w_per_m_k": {"100 K": 0.162, "150 K": 0.175, "200 K": 0.18, "250 K": 0.183, "300 K": 0.185, "400 K": 0.186, "500 K": 0.187, "600 K": 0.187}}, "dielectric_response": {"method": "Perturbation theory in r²SCAN+rVV10 by our DFT code, on one shifted k-point, with the ions' part from the harmonic modes at Γ. One soft mode can dominate that part in a cell.", "known_error": "These weren't checked against measurements, and defect levels in a quenched cell's gap can inflate them. In 99 chalcogenide cells the electronic constant was a median 6% above that of a method in VASP, and the static one 9%. In this cell, the program warned that the k-points may be too few for this response.", "electronic_dielectric_constant": 8.32, "static_dielectric_constant": 17.0, "mean_born_charges_e": {"Ge": 2.3, "In": 3.1, "Se": -1.79}}, "notes_on_the_results": {"remarks": ["3 of the 6 melts showed Bragg peaks at first, and ended amorphous only when cooled again, faster."]}, "run_times": ["r²SCAN+rVV10 relaxation, perturbation theory with a field and Allen–Feldman sums in our DFT code (104 atoms): 1,248 s on 16 vCPUs (AMD EPYC)."]}